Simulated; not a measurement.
{"formula": "C21H12F3NO3", "space_group": "P-1", "property": "orbital make-up of the electronic states", "method": {"name": "r²SCAN+rVV10, with Löwdin's projections of the states", "program": "our DFT code", "known_error": "In our tests on 61 crystals, our DFT code and VASP agreed within 0.05 eV on a centre and 1 point on a share nine times in ten, but another choice of orbitals often changes a share by 10 to 60% of itself, and typically moves a centre by 0.1 eV, or by 0.3 for an early metal's d and 0.7 for a metal's p."}, "notes": ["Our DFT code projects the states on free atoms' orbitals, made orthogonal by Löwdin's method, and our own script averages over energy, so counts and shares are approximate.", "A shell's centre is the mean energy of the middle 80% of its filled states, over all its element's atoms, and its marks are the means around their 10% and 90% points. Its count includes its share of the bonds, so a formally empty shell has one too.", "Energies are from the valence-band top, and states are counted down to −12 eV. A shell may have gaps between its marks, so its centre is a mean and needn't be a level. Weight in a distant band can pull a mark far out, and the centre too.", "The shares of the highest filled and the lowest empty state are means over any states that are degenerate with them. Those within 0.3 eV can differ, since a flatter band nearby can outweigh that state.", "The rest of the states lies in shells that aren't named, such as most elements' outer s, or in no orbital, as between the atoms."], "caution": "Some of these results are doubtful; see the notes after them.", "values": {"filled_shells": {"C 2p": {"electrons_per_atom": 2.6, "centre_eV": -5.58, "lower_mark_eV": -10.1, "upper_mark_eV": -1.6}, "H 1s": {"electrons_per_atom": 0.7, "centre_eV": -6.49, "lower_mark_eV": -10.3, "upper_mark_eV": -3.6}, "O 2p": {"electrons_per_atom": 4.3, "centre_eV": -4.9, "lower_mark_eV": -8.7, "upper_mark_eV": -1.7}, "N 2p": {"electrons_per_atom": 3.5, "centre_eV": -4.47, "lower_mark_eV": -9.1, "upper_mark_eV": -1.3}, "F 2p": {"electrons_per_atom": 5.1, "centre_eV": -7.14, "lower_mark_eV": -10.7, "upper_mark_eV": -5.4}}, "shares_within_0.3_eV_of_the_valence_band_top_percent": {"C 2p": 80, "N 2p": 10, "O 2p": 9, "the rest": 1}, "shares_within_0.3_eV_of_the_conduction_band_bottom_percent": {"C 2p": 83, "O 2p": 11, "N 2p": 2, "F 2p": 1, "the rest": 3}, "shares_of_the_highest_filled_state_percent": {"C 2p": 79, "N 2p": 11, "O 2p": 8, "the rest": 1}, "shares_of_the_lowest_empty_state_percent": {"C 2p": 84, "O 2p": 11, "F 2p": 1, "N 2p": 1, "the rest": 2}}, "structure": {"cell": {"a": 6.176, "b": 11.113, "c": 12.279, "alpha": 109.19, "beta": 100.32, "gamma": 89.47}, "sites": [["C", "2i", 0.0319, 0.4286, 0.271], ["C", "2i", 0.0456, 0.6382, 0.849], ["C", "2i", 0.0678, 0.258, 0.6908], ["C", "2i", 0.0784, 0.378, 0.0707], ["C", "2i", 0.0871, 0.1865, 0.4807], ["C", "2i", 0.0991, 0.1029, 0.273], ["C", "2i", 0.1059, 0.9631, 0.7511], ["C", "2i", 0.1211, 0.8807, 0.5441], ["C", "2i", 0.1392, 0.8085, 0.3363], ["C", "2i", 0.18, 0.2603, 0.6007], ["C", "2i", 0.1937, 0.1762, 0.3858], ["C", "2i", 0.2145, 0.9541, 0.6604], ["C", "2i", 0.2234, 0.5053, 0.3115], ["C", "2i", 0.2307, 0.8737, 0.4502], ["C", "2i", 0.2445, 0.7157, 0.8777], ["C", "2i", 0.2669, 0.4565, 0.1098], ["C", "2i", 0.2767, 0.6471, 0.6718], ["C", "2i", 0.33, 0.7966, 0.0028], ["C", "2i", 0.3435, 0.5209, 0.2304], ["C", "2i", 0.3552, 0.7204, 0.7934], ["C", "2i", 0.3786, 0.3377, 0.63], ["H", "2i", 0.0264, 0.3302, 0.9773], ["H", "2i", 0.1767, 0.0211, 0.8401], ["H", "2i", 0.1847, 0.0959, 0.2016], ["H", "2i", 0.2216, 0.8048, 0.2646], ["H", "2i", 0.2715, 0.5513, 0.4054], ["H", "2i", 0.2952, 0.3658, 0.8034], ["H", "2i", 0.3511, 0.2263, 0.3997], ["H", "2i", 0.3735, 1.0043, 0.6769], ["H", "2i", 0.3603, 0.4696, 0.0474], ["H", "2i", 0.3916, 0.9227, 0.4708], ["H", "2i", 0.4563, 0.3433, 0.5588], ["H", "2i", 0.5067, 0.7775, 0.8129], ["O", "2i", 0.0808, 0.5781, 0.6451], ["O", "2i", 0.1498, 0.3198, 0.8027], ["O", "2i", 0.3706, 0.6415, 0.5916], ["N", "2i", 0.4631, 0.4028, 0.7393], ["F", "2i", 0.1793, 0.8789, 0.0458], ["F", "2i", 0.3775, 0.7261, 0.0739], ["F", "2i", 0.4863, 0.1333, 0.9855]], "relaxed_in": "r²SCAN+rVV10", "starting_structure": "a measured one from the Crystallography Open Database"}, "ground_state": {"method": "r²SCAN+rVV10", "program": "our DFT code", "energy_above_hull_meV_per_atom": 278, "magnetic_order": "none"}, "notes_on_the_results": {"notes": ["What a shell has below the lowest energy that is counted, as in the 2s bands of N, O and F, is left out, so its count can be short. That limit may run through a band here, so the marks and centres of C 2p, H 1s and F 2p may depend on it.", "The remaining notes are on the crystal's structure and ground state.", "Its volume ends 6% smaller than in the measured structure from which it began. The calculation leaves out thermal and zero-point expansion.", "In our tests on crystals of molecules, so narrow a gap in r²SCAN+rVV10 was typically 25 to 40% narrower than HSE06's, which may itself be too narrow."]}, "run_times": {"this_property": ["Our DFT code, r²SCAN+rVV10 single point with density of states (80 atoms, 36 k-points, 270-point k-mesh for the density of states): 8.1 min on 16 vCPUs (Intel Xeon)."]}}